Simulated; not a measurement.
{"formula": "C13H14F3NO3", "space_group": "P2_1", "property": "orbital make-up of the electronic states", "method": {"name": "r²SCAN+rVV10, with Löwdin's projections of the states", "program": "our DFT code", "known_error": "In our tests on 61 crystals, our DFT code and VASP agreed within 0.05 eV on a centre and 1 point on a share nine times in ten, but another choice of orbitals often changes a share by 10 to 60% of itself, and typically moves a centre by 0.1 eV, or by 0.3 for an early metal's d and 0.7 for a metal's p."}, "notes": ["Our DFT code projects the states on free atoms' orbitals, made orthogonal by Löwdin's method, and our own script averages over energy, so counts and shares are approximate.", "A shell's centre is the mean energy of the middle 80% of its filled states, over all its element's atoms, and its marks are the means around their 10% and 90% points. Its count includes its share of the bonds, so a formally empty shell has one too.", "Energies are from the valence-band top, and states are counted down to −12 eV. A shell may have gaps between its marks, so its centre is a mean and needn't be a level. Weight in a distant band can pull a mark far out, and the centre too.", "The shares of the highest filled and the lowest empty state are means over any states that are degenerate with them. Those within 0.3 eV can differ, since a flatter band nearby can outweigh that state.", "The rest of the states lies in shells that aren't named, such as most elements' outer s, or in no orbital, as between the atoms.", "The remaining notes are on the crystal's structure and ground state.", "In a crystal of molecules, the gap in r²SCAN+rVV10 was typically 35 to 45% narrower than by G₀W₀ in our tests."], "caution": "Some of these results are doubtful; see the notes after them.", "values": {"filled_shells": {"C 2p": {"electrons_per_atom": 2.6, "centre_eV": -4.75, "lower_mark_eV": -9.5, "upper_mark_eV": -1.0}, "H 1s": {"electrons_per_atom": 0.7, "centre_eV": -5.32, "lower_mark_eV": -10.3, "upper_mark_eV": -2.4}, "O 2p": {"electrons_per_atom": 4.6, "centre_eV": -4.47, "lower_mark_eV": -8.7, "upper_mark_eV": -1.3}, "N 2p": {"electrons_per_atom": 3.8, "centre_eV": -5.94, "lower_mark_eV": -10.5, "upper_mark_eV": -1.3}, "F 2p": {"electrons_per_atom": 5.1, "centre_eV": -6.51, "lower_mark_eV": -10.0, "upper_mark_eV": -4.7}}, "shares_within_0.3_eV_of_the_valence_band_top_percent": {"C 2p": 97, "H 1s": 1, "O 2p": 1, "the rest": 1}, "shares_within_0.3_eV_of_the_conduction_band_bottom_percent": {"C 2p": 57, "O 2p": 30, "H 1s": 5, "N 2p": 1, "the rest": 7}, "shares_of_the_highest_filled_state_percent": {"C 2p": 96, "H 1s": 2, "O 2p": 1, "the rest": 1}, "shares_of_the_lowest_empty_state_percent": {"C 2p": 56, "O 2p": 30, "H 1s": 5, "the rest": 8}}, "structure": {"cell": {"a": 7.852, "b": 6.255, "c": 13.234, "beta": 102.84}, "sites": [["C", "2a", 0.0159, 0, 0.3495], ["C", "2a", 0.028, 0.838, 0.8992], ["C", "2a", 0.0804, 0.6915, 0.8208], ["C", "2a", 0.077, 0.1415, 0.2696], ["C", "2a", 0.157, 0.9657, 0.4455], ["C", "2a", 0.2016, 0.1292, 0.5184], ["C", "2a", 0.2279, 0.0422, 0.2315], ["C", "2a", 0.2476, 0.7725, 0.4633], ["C", "2a", 0.3156, 0.4337, 0.8582], ["C", "2a", 0.3317, 0.0995, 0.6075], ["C", "2a", 0.3776, 0.7416, 0.5524], ["C", "2a", 0.3883, 0.2327, 0.9207], ["C", "2a", 0.4192, 0.9048, 0.6251], ["H", "2a", 0.0263, 0.345, 0.6858], ["H", "2a", 0.0651, 0.6088, 0.0842], ["H", "2a", 0.0979, 0.5748, 0.6298], ["H", "2a", 0.1035, 0.4294, 0.9255], ["H", "2a", 0.1185, 0.2957, 0.3061], ["H", "2a", 0.133, 0.2808, 0.5051], ["H", "2a", 0.1795, 0.7736, 0.7887], ["H", "2a", 0.191, 0.889, 0.1934], ["H", "2a", 0.2155, 0.6446, 0.4067], ["H", "2a", 0.2754, 0.1451, 0.1772], ["H", "2a", 0.3381, 0.0118, 0.2959], ["H", "2a", 0.3651, 0.2288, 0.663], ["H", "2a", 0.4458, 0.5897, 0.5644], ["H", "2a", 0.4814, 0.3799, 0.3047], ["O", "2a", 0.0461, 0.7971, 0.9916], ["O", "2a", 0.0422, 0.5181, 0.1413], ["O", "2a", 0.3988, 0.5106, 0.7999], ["N", "2a", 0.1616, 0.5025, 0.8733], ["F", "2a", 0.3057, 0.1869, 0.9968], ["F", "2a", 0.3726, 0.0619, 0.8577], ["F", "2a", 0.4419, 0.7566, 0.0363]], "relaxed_in": "r²SCAN+rVV10", "starting_structure": "a measured one from the Crystallography Open Database"}, "ground_state": {"method": "r²SCAN+rVV10", "program": "our DFT code", "energy_above_hull_meV_per_atom": 222, "magnetic_order": "none"}, "notes_on_the_results": {"notes": ["What a shell has below the lowest energy that is counted, as in the 2s bands of N, O and F, is left out, so its count can be short. That limit may run through a band here, so the marks and centres of H 1s, N 2p and F 2p may depend on it.", "The remaining notes are on the crystal's structure and ground state.", "Its volume ends 5% smaller than in the measured structure from which it began. The calculation leaves out thermal and zero-point expansion."]}, "run_times": {"this_property": ["Our DFT code, r²SCAN+rVV10 single point with density of states (68 atoms, 48 k-points, 360-point k-mesh for the density of states): 2.8 min on 16 vCPUs (AMD EPYC)."]}}